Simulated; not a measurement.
{"series": "Ions by the loss of O from SiOFₙ, in the gas", "what_changes": "the number of F ligands, n", "about": "These values are gathered from the members' own records, and the series may have further members that aren't given here. A pair of members is compared in the methods that have both. The methods disagree on it if two put it in opposite orders, each by more than any stated margin, and it's otherwise too close to tell if one is within that margin. Signs are counted likewise. A percentage is null where the mean size is within the margin. Agreement between methods doesn't show that they're right.", "quantities": [{"quantity": "the threshold at 0 K of dissociative attachment, with the electron on what is lost, in eV", "methods_and_checks": ["A threshold is the least energy that an electron has to bring for the parts at rest, with no barrier or resonance calculated, and a negative one means that the step gives out energy. Single points in PySCF, in a triple-zeta basis with diffuse functions (quadruple zeta for CCSD(T)), on ωB97X-D3(BJ) structures, with a shared spin–orbit shift and, unless the value is vertical, zero-point energy. A member may never have been made. Each ion has the lowest form that any start reached. Other isomers weren't searched for, and may lie lower. Thresholds of attachment aren't checked against measurements."], "members": [{"member": "e⁻ + SiO → Si + O⁻", "ωB97M-V": 6.78, "PBE0-D3(BJ)": 6.46, "r²SCAN-D4": 6.55, "B2GP-PLYP-D3(BJ)": 6.73, "CCSD(T)": 6.73}, {"member": "e⁻ + SiOF → SiF + O⁻", "ωB97M-V": 4.13, "PBE0-D3(BJ)": 4.18, "r²SCAN-D4": 4.41, "B2GP-PLYP-D3(BJ)": 4.27, "CCSD(T)": 4.23}, {"member": "e⁻ + SiOF2 → SiF2 + O⁻", "ωB97M-V": 3.62, "PBE0-D3(BJ)": 3.75, "r²SCAN-D4": 3.93, "B2GP-PLYP-D3(BJ)": 3.86, "CCSD(T)": 3.84}, {"member": "e⁻ + SiF3O → SiF3 + O⁻", "ωB97M-V": 3.54, "PBE0-D3(BJ)": 3.44, "r²SCAN-D4": 3.44, "B2GP-PLYP-D3(BJ)": 3.48, "CCSD(T)": 3.55}], "agreement": {"margin": 0.05, "all methods": {"on_each_member's_sign": {"agree": 4, "disagree": 0}, "on_each_pair's_order": {"agree": 6, "disagree": 0}}, "PBE0-D3(BJ) against ωB97M-V": {"on_each_member's_sign": {"agree": 4, "disagree": 0}, "on_each_pair's_order": {"agree": 6, "disagree": 0}, "mean_difference": -0.06, "mean_absolute_difference_as_percent_of_the_mean_size": 3.3, "mean_absolute_difference_in_changes_between_members_as_percent_of_their_mean_size": 14.7}, "r²SCAN-D4 against ωB97M-V": {"on_each_member's_sign": {"agree": 4, "disagree": 0}, "on_each_pair's_order": {"agree": 6, "disagree": 0}, "mean_difference": 0.065, "mean_absolute_difference_as_percent_of_the_mean_size": 5.1, "mean_absolute_difference_in_changes_between_members_as_percent_of_their_mean_size": 19.6}, "B2GP-PLYP-D3(BJ) against ωB97M-V": {"on_each_member's_sign": {"agree": 4, "disagree": 0}, "on_each_pair's_order": {"agree": 6, "disagree": 0}, "mean_difference": 0.0675, "mean_absolute_difference_as_percent_of_the_mean_size": 2.7, "mean_absolute_difference_in_changes_between_members_as_percent_of_their_mean_size": 10.7}, "CCSD(T) against ωB97M-V": {"on_each_member's_sign": {"agree": 4, "disagree": 0}, "on_each_pair's_order": {"agree": 6, "disagree": 0}, "mean_difference": 0.07, "mean_absolute_difference_as_percent_of_the_mean_size": 2.1, "mean_absolute_difference_in_changes_between_members_as_percent_of_their_mean_size": 8.8}}}, {"quantity": "the threshold at 0 K of dissociative ionisation, in eV", "methods_and_checks": ["A threshold is the least energy that an electron has to bring for the parts at rest, with no barrier or resonance calculated, and a negative one means that the step gives out energy. Single points in PySCF, in a triple-zeta basis with diffuse functions (quadruple zeta for CCSD(T)), on ωB97X-D3(BJ) structures, with a shared spin–orbit shift and, unless the value is vertical, zero-point energy. A member may never have been made. Each ion has the lowest form that any start reached. Other isomers weren't searched for, and may lie lower. The check that follows covers only the members that are marked as within it. On 16 measured thresholds of dissociative ionisation (of halomethanes, three hydrides and three carbonyls), ωB97M-V is off by a mean of 0.25 eV (2.1%), which passes the limit of 3% that was set beforehand, as do its trends."], "members": [{"member": "e⁻ + SiO → Si⁺ + O + 2 e⁻", "ωB97M-V": 16.15, "PBE0-D3(BJ)": 16.02, "r²SCAN-D4": 16.33, "B2GP-PLYP-D3(BJ)": 16.11, "CCSD(T)": 16.24}, {"member": "e⁻ + SiOF → SiF⁺ + O + 2 e⁻", "ωB97M-V": 12.76, "PBE0-D3(BJ)": 13.07, "r²SCAN-D4": 13.46, "B2GP-PLYP-D3(BJ)": 12.98, "CCSD(T)": 12.98}, {"member": "e⁻ + SiOF2 → SiF2⁺ + O + 2 e⁻", "ωB97M-V": 15.88, "PBE0-D3(BJ)": 15.73, "r²SCAN-D4": 15.86, "B2GP-PLYP-D3(BJ)": 15.87, "CCSD(T)": 16.0}, {"member": "e⁻ + SiF3O → SiF3⁺ + O + 2 e⁻", "ωB97M-V": 14.02, "PBE0-D3(BJ)": 14.04, "r²SCAN-D4": 14.18, "B2GP-PLYP-D3(BJ)": 13.96, "CCSD(T)": 14.02}], "agreement": {"margin": 0.05, "all methods": {"on_each_member's_sign": {"agree": 4, "disagree": 0}, "on_each_pair's_order": {"agree": 6, "disagree": 0}}, "PBE0-D3(BJ) against ωB97M-V": {"on_each_member's_sign": {"agree": 4, "disagree": 0}, "on_each_pair's_order": {"agree": 6, "disagree": 0}, "mean_difference": 0.0125, "mean_absolute_difference_as_percent_of_the_mean_size": 1.0, "mean_absolute_difference_in_changes_between_members_as_percent_of_their_mean_size": 12.7}, "r²SCAN-D4 against ωB97M-V": {"on_each_member's_sign": {"agree": 4, "disagree": 0}, "on_each_pair's_order": {"agree": 6, "disagree": 0}, "mean_difference": 0.255, "mean_absolute_difference_as_percent_of_the_mean_size": 1.8, "mean_absolute_difference_in_changes_between_members_as_percent_of_their_mean_size": 18.1}, "B2GP-PLYP-D3(BJ) against ωB97M-V": {"on_each_member's_sign": {"agree": 4, "disagree": 0}, "on_each_pair's_order": {"agree": 6, "disagree": 0}, "mean_difference": 0.0275, "mean_absolute_difference_as_percent_of_the_mean_size": 0.6, "mean_absolute_difference_in_changes_between_members_as_percent_of_their_mean_size": 7.2}, "CCSD(T) against ωB97M-V": {"on_each_member's_sign": {"agree": 4, "disagree": 0}, "on_each_pair's_order": {"agree": 6, "disagree": 0}, "mean_difference": 0.107, "mean_absolute_difference_as_percent_of_the_mean_size": 0.7, "mean_absolute_difference_in_changes_between_members_as_percent_of_their_mean_size": 5.7}}}, {"quantity": "the threshold at 0 K of dissociative attachment, with the electron on what remains, in eV", "methods_and_checks": ["A threshold is the least energy that an electron has to bring for the parts at rest, with no barrier or resonance calculated, and a negative one means that the step gives out energy. Single points in PySCF, in a triple-zeta basis with diffuse functions (quadruple zeta for CCSD(T)), on ωB97X-D3(BJ) structures, with a shared spin–orbit shift and, unless the value is vertical, zero-point energy. A member may never have been made. Each ion has the lowest form that any start reached. Other isomers weren't searched for, and may lie lower. Thresholds of attachment aren't checked against measurements."], "members": [{"member": "e⁻ + SiO → Si⁻ + O", "ωB97M-V": 6.97, "PBE0-D3(BJ)": 6.38, "r²SCAN-D4": 6.52, "B2GP-PLYP-D3(BJ)": 6.85, "CCSD(T)": 6.72}, {"member": "e⁻ + SiOF → SiF⁻ + O", "ωB97M-V": 4.85, "PBE0-D3(BJ)": 4.6, "r²SCAN-D4": 4.87, "B2GP-PLYP-D3(BJ)": 4.88, "CCSD(T)": 4.79}, {"member": "e⁻ + SiOF2 → SiF2⁻ + O", "ωB97M-V": 4.89, "PBE0-D3(BJ)": 4.66, "r²SCAN-D4": 4.92, "B2GP-PLYP-D3(BJ)": 4.96, "CCSD(T)": 4.98}, {"member": "e⁻ + SiF3O → SiF3⁻ + O", "ωB97M-V": 2.47, "PBE0-D3(BJ)": 2.51, "r²SCAN-D4": 2.77, "B2GP-PLYP-D3(BJ)": 2.54, "CCSD(T)": 2.56}], "agreement": {"margin": 0.05, "all methods": {"on_each_member's_sign": {"agree": 4, "disagree": 0}, "on_each_pair's_order": {"agree": 5, "disagree": 0, "too_close_to_tell": 1}}, "PBE0-D3(BJ) against ωB97M-V": {"on_each_member's_sign": {"agree": 4, "disagree": 0}, "on_each_pair's_order": {"agree": 5, "disagree": 0, "too_close_to_tell": 1}, "mean_difference": -0.257, "mean_absolute_difference_as_percent_of_the_mean_size": 5.8, "mean_absolute_difference_in_changes_between_members_as_percent_of_their_mean_size": 14.1}, "r²SCAN-D4 against ωB97M-V": {"on_each_member's_sign": {"agree": 4, "disagree": 0}, "on_each_pair's_order": {"agree": 5, "disagree": 0, "too_close_to_tell": 1}, "mean_difference": -0.025, "mean_absolute_difference_as_percent_of_the_mean_size": 4.2, "mean_absolute_difference_in_changes_between_members_as_percent_of_their_mean_size": 16.7}, "B2GP-PLYP-D3(BJ) against ωB97M-V": {"on_each_member's_sign": {"agree": 4, "disagree": 0}, "on_each_pair's_order": {"agree": 5, "disagree": 0, "too_close_to_tell": 1}, "mean_difference": 0.0125, "mean_absolute_difference_as_percent_of_the_mean_size": 1.5, "mean_absolute_difference_in_changes_between_members_as_percent_of_their_mean_size": 4.5}, "CCSD(T) against ωB97M-V": {"on_each_member's_sign": {"agree": 4, "disagree": 0}, "on_each_pair's_order": {"agree": 5, "disagree": 0, "too_close_to_tell": 1}, "mean_difference": -0.0325, "mean_absolute_difference_as_percent_of_the_mean_size": 2.6, "mean_absolute_difference_in_changes_between_members_as_percent_of_their_mean_size": 8.6}}}]}